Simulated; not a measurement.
{"step": "CH2CHCCH* → CHCHCCH* + H*", "face": "IrSi(011)", "about": "Part of a network of reactions for the thermal atomic layer deposition of IrSi on itself. The slab was cut from the crystal at rev-vdW-DF2's lattice (a = 5.556, b = 3.295, c = 6.265 Å), and is 7.4 Å thick, with its lowest 50% of atoms held and Si outermost. In rev-vdW-DF2 it had the lowest surface energy, by only 1 to 3%, of 38 endings of 9 low-index faces that aren't polar, each in its smallest cell, at chemical potentials midway between those of the film's equilibria with its two neighbouring solids. In rev-vdW-DF2's tests of this slab with Cl, CO and an adatom, a finer k-mesh than the energies' moved an energy of adsorption by up to 0.03 eV (1.6%), and more held layers by 0.07 eV (4.1%), where the percentages are of those energies' mean size.", "method": "Plane-wave PAW DFT in our DFT code. rev-vdW-DF2 made the structures and vibrations, from starts that learned potentials proposed, and r²SCAN+rVV10, optB88-vdW and RPBE are single points on those structures. optB88-vdW is close kin to rev-vdW-DF2, so their agreement shows little, and RPBE has no dispersion, so it binds large fragments too weakly. A star marks what is adsorbed. Each fragment is alone in its cell on a clean face, where a film that grows is crowded and rough. Energies are electronic, with no zero-point energy unless they say so. The slab is Ir48Si48, with its lowest 48 atoms held, in a cell of 1.57 nm² by 25 Å, with a dipole correction. Its k-mesh is 2×2 shifted for structures and 2×2 shifted for energies, which are extrapolated from a Gaussian smearing of 0.2 eV. Each energy had a search for lower electronic states. rev-vdW-DF2's also tested for a magnet, and the other methods have spin only where it found one. Wavenumbers are with the slab held still, so by the reduced mass the stretch of a bond to one of its atoms is too low, by up to about half where that atom is much the lighter. Reactants and products are each at their lowest found, and apart, from runs that aren't among those timed here. Free molecules and solids were relaxed in rev-vdW-DF2 too, in cells and meshes of their own, and each method has one cutoff for them and the slab. Atoms count as bonded within 1.22 times the sum of their covalent radii plus 0.1 Å, and hollows of different stacking aren't told apart.", "search": "The learned potential PET-MAD began 18 scans and 40 guesses with the bonds half made, and refined the lowest, which it also tried at 24 other places. Another learned potential climbed from 32 copies of the lowest tops. DFT tried 2 of the lowest paths, and a lower one may exist. Moves between sites and conformers are taken to be faster than the step. One calculator jumped between all these structures, which is the likely cause of any warning on its trajectory's energy.", "known_errors": ["Against 15 barriers of small molecules on Ru, Rh, Ir and NiAl, derived from measurements (three are those of functionals that match molecular beams, one of them RPBE), the mean absolute error was 0.41 eV (46% of the mean size) in rev-vdW-DF2, 0.50 (55%) in r²SCAN+rVV10, 0.35 (39%) in optB88-vdW and 0.16 (18%) in RPBE. On average rev-vdW-DF2 put the 7 from the gas 0.56 eV (77%) too low, the 5 splittings on the surface 0.29 eV (31%) too low and the 3 recombinations 0.28 eV (22%) too high. In rev-vdW-DF2, 29 differences between them of over 0.2 eV (0.87 on average) were 58% off, and 86% had the right sign. So rev-vdW-DF2 missed our pass mark (0.2 eV and 25%, with differences under 50% off and 85% right in sign). RPBE met it. Trends between faces are barely tested. No measured case had a halogen, a precursor or a large ligand, or was on Mo or a silicide.", "A random 162 steps were searched again on PET-MAD alone, about three times as hard and from another seed. In rev-vdW-DF2 its top was over 0.1 eV lower (about 14% of a typical barrier) in 24, and that much higher in 11. Only 10 of the lower ones were converged saddles that lead to the products, and those were at most 0.5 eV lower.", "As a test of the program alone, VASP made r²SCAN+rVV10 single points on the same structures for 1099 steps of smaller fragments without spin. Its barriers differed from our DFT code's by a mean 0.004 eV (0.6% of their mean size), and by at most 0.03."], "outcome": "The top is a saddle that was converged on DFT's forces, with a negative curvature along its mode. DFT relaxations from its two sides gave the structures before and after it. Those could stop at 0.05 eV/Å, so either may be a shelf and no true minimum.", "top_above_the_reactants_eV": {"rev-vdW-DF2": 0.72, "r²SCAN+rVV10": 0.71, "optB88-vdW": 0.73, "RPBE": 0.78, "range": "0.07 eV, 10% of their mean size (0.02 eV without RPBE)"}, "top_above_the_free_molecule_eV": {"rev-vdW-DF2": -2.1, "r²SCAN+rVV10": -2.52, "optB88-vdW": -1.81, "RPBE": -0.88, "range": "1.64 eV, 90% of their mean size (0.71 eV without RPBE)", "signs": "agree"}, "reaction_energy_eV": {"rev-vdW-DF2": 0.11, "r²SCAN+rVV10": -0.02, "optB88-vdW": 0.08, "RPBE": 0.11, "range": "0.13 eV, of values near zero (0.13 eV without RPBE)", "signs": "too near zero to tell"}, "rates": {"about": "By transition-state theory, at kT/h over the highest in free energy of the top and the two sides, with no tunnelling, diffusion or count of equivalent paths. Where two fragments meet, a constant is per site, and is to be multiplied by both coverages. The adsorbate's atoms vibrate harmonically on a rigid slab, with imaginary modes and those under 50 cm⁻¹ raised to that, which understates the entropy of what is loosely bound.", "°C": [200, 300, 400], "forward": {"rev-vdW-DF2_zero_point_change_to_the_top_eV": -0.15, "rev-vdW-DF2_prefactor_over_the_top_at_300_°C_per_s": "6.3e+12", "log10_rate_constant_per_s": {"rev-vdW-DF2": [6.6, 7.8, 8.6], "r²SCAN+rVV10": [6.8, 7.9, 8.6], "optB88-vdW": [6.6, 7.7, 8.5], "RPBE": [6.0, 7.2, 8.1], "range": [0.8, 0.7, 0.5], "range_without_RPBE": [0.2, 0.2, 0.1]}}, "backward": {"rev-vdW-DF2_zero_point_change_to_the_top_eV": -0.06, "rev-vdW-DF2_prefactor_over_the_top_at_300_°C_per_s": "4.3e+12", "log10_rate_constant_per_s": {"rev-vdW-DF2": [6.7, 7.8, 8.5], "r²SCAN+rVV10": [5.5, 6.7, 7.6], "optB88-vdW": [6.4, 7.5, 8.3], "RPBE": [6.1, 7.2, 8.0], "range": [1.2, 1.1, 0.9], "range_without_RPBE": [1.2, 1.1, 0.9]}}, "from_the_gas": {"about": "Of an ideal gas that is trapped at every collision, and then either leaves or takes this step, on 15 sites a nm².", "collisions_per_site_and_s_at_10_Pa": [11000.0, 10000.0, 9400.0], "log10_chance_per_collision": {"rev-vdW-DF2": [0.0, 0.0, 0.0], "r²SCAN+rVV10": [0.0, 0.0, 0.0], "optB88-vdW": [0.0, 0.0, 0.0], "RPBE": [0.0, 0.0, -0.1], "range": [0.0, 0.0, 0.1], "range_without_RPBE": [0.0, 0.0, 0.0]}}}, "in_rev-vdW-DF2": {"apart": {"CH2CHCCH*": "C to 1 Ir and 1 Si; C to 2 Ir; C to 1 Ir; C to 1 Si", "CHCHCCH*": "C to 1 Ir and 1 Si; C to 2 Ir; C to 1 Si", "H*": "H to 1 Ir"}, "along_the_path": {"before": {"eV_against_the_top_on_the_structures_mesh": -0.53, "parting_C6–H7_Å": 1.1, "bonded": "C to 1 Ir and 1 Si; C to 2 Ir; C to 1 Si"}, "top": {"eV_against_the_top_on_the_structures_mesh": 0.0, "parting_C6–H7_Å": 1.35, "bonded": "C to 1 Ir and 1 Si; C to 2 Ir; C to 1 Si; H to 1 Ir"}, "after": {"eV_against_the_top_on_the_structures_mesh": -0.66, "parting_C6–H7_Å": 3.02, "bonded": "C to 1 Ir and 1 Si; C to 2 Ir; C to 1 Si; H to 2 Ir"}}, "at_the_top": {"bonds_to_the_slab_Å": {"C1–Si(s)": [1.9], "C1–Ir(s)": [2.2], "C3–Ir(s)": [2.12, 2.31], "C6–Si(s)": [1.88], "H7–Ir(s)": [1.94]}, "own_bonds_Å": {"C1–H2": 1.1, "C1–C3": 1.46, "C3–C4": 1.43, "C4–H5": 1.1, "C4–C6": 1.41, "C6–H7": 1.35, "C6–H8": 1.1}, "bader_charge_e": -1.46, "bader_charges_e": {"C1": -0.74, "H2": 0.03, "C3": -0.17, "C4": -0.0, "H5": 0.03, "C6": -0.71, "H7": 0.06, "H8": 0.06}, "work_function_eV": {"clean": 4.95, "with_it": 4.69}, "d_band_centre_of_the_bonded_atoms_when_clean_eV": -2.12, "largest_move_of_a_slab_atom_Å": 0.29, "wavenumbers_cm-1": "789i 162 272 315 382 419 463 518 640 680 722 832 892 980 1059 1110 1128 1146 1240 1283 1397 2951 2997 3044", "structure_Å": "C1 0.00 0.00 1.22; H2 -0.73 -0.08 2.04; C3 0.80 -1.20 1.05; C4 0.57 -2.26 1.99; H5 0.02 -2.00 2.90; C6 0.91 -3.61 1.76; H7 -0.04 -4.16 0.97; H8 0.86 -4.31 2.61; Ir(s) -0.64 -0.83 -0.71; Si(s) -0.28 1.54 0.14; Ir(s) 1.98 -1.65 -0.65; Si(s) 1.87 -3.98 0.19; Ir(s) -0.27 -5.15 -0.68"}}, "notes": ["No barrier was sought between the gas and its adsorbed state."], "run_times": ["a search for a fragment's poses with the learned potential PET-MAD (104 atoms): 368 s on 16 vCPUs (AMD EPYC).", "a search for a step's saddles with the learned potential PET-MAD (104 atoms): 999 s on 16 vCPUs (AMD EPYC).", "rev-vdW-DF2 search for a saddle and its ends in our DFT code, with the learned potential PET-MAD choosing the steps (104 atoms): 795 s on 16 vCPUs (AMD EPYC).", "rev-vdW-DF2 relaxation of a slab in our DFT code (96 atoms): 55 s on 16 vCPUs (AMD EPYC).", "rev-vdW-DF2 single point on a slab in our DFT code, with a search for lower electronic states, 3 runs (96 to 104 atoms): 29 to 529 s each on 16 vCPUs (AMD EPYC, Intel Xeon).", "r²SCAN+rVV10 single point on a slab in our DFT code, with a search for lower electronic states, 2 runs (96 to 104 atoms): 116 to 147 s each on 16 vCPUs (AMD EPYC).", "optB88-vdW single point on a slab in our DFT code, with a search for lower electronic states, 2 runs (96 to 104 atoms): 31 to 38 s each on 16 vCPUs (AMD EPYC).", "RPBE single point on a slab in our DFT code, with a search for lower electronic states, 2 runs (96 to 104 atoms): 21 to 31 s each on 16 vCPUs (AMD EPYC).", "searches for saddles and their ends with a learned potential, and not DFT (104 atoms): 6 s on one shared H100.", "rev-vdW-DF2 force constants of an adsorbate by finite differences in our DFT code, 2 runs (104 atoms): 408 to 475 s each on 16 vCPUs (AMD EPYC)."]}